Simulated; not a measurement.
{"material": "amorphous SiO₂/largely crystalline HfO₂ with an oxide layer of 75% Ti and 25% Pm", "family": "dipole layers between amorphous silica and largely crystalline hafnia", "design": {"dopant": "Ti", "codopant": "Pm", "share": 25}, "added_cations_1e14_per_cm2": {"Pm": 1.81, "Ti": 5.44}, "method": "Learned potentials made this structure. NEP89 quenched the two films, and PET-MAD relaxed them, and then, with every mass set to 25 u, melted the middle of the stack at 5000 K, held it at 3200 K for 4.5 ps, cooled it to 1400 K in 9 ps and then to 100 K, and relaxed it. r²SCAN in our DFT code at 500 eV (PAW, Γ point, dipole correction) then relaxed it for up to 12 steps, towards 0.12 eV/Å. Atoms tagged 0 stayed where the potentials put them, and those tagged 2 moved as one body. The undoped stacks' and crystalline oxides' values were calculated beforehand in our DFT code, with the same PAW files. A threshold shift is the vacuum step of a blank, which is the same stack with a layer of HfO₂, less this stack's. The learned potential is poor for open 4f shells, so it melted La in place of Pm, and only the DFT relaxation tells the two apart. There Pm is trivalent, with its 4f electrons held in the core, so their levels are left out of the gap.", "check_against_measurements": "This method missed its check: for six elements, differences between mean shifts were 0.32 V off, where 0.25 was allowed and predicting no change gives 0.44. That supports a large change's direction, and not its size. The other quantities are unchecked. No measured shift was compared for Pm. Measured with Ti alone, in other stacks: about +0.25 V for 1 nm of its oxide (Maeng et al., Applied Physics Letters 96, 082905, 2010).", "limits": "There is no silicon channel, gate metal or fixed charge, and the layer was put at the interface by hand. The potentials have no explicit long-range electrostatics. PET-MAD's energies favour large dipoles more than r²SCAN's do, so it probably exaggerates differences between layers. The slab's free faces can set its gap. The melt's height is fixed by an assumed volume for each oxide, which the added thickness mostly repeats.", "note": "This is one small glass. Its step scatters from glass to glass by 0.6 to 1.2 V, depending on the layer, so only the mean of many is a prediction. A state's shares are as our DFT code divides it among the atoms, and another division would give other shares.", "caution": "Some of these results are doubtful; see the notes after them.", "zero_of_the_shifts": "The blank only adds HfO₂ to HfO₂, which should shift nothing, yet its vacuum step lies 0.26 ± 0.05 V from that of the stack with no layer, for an unknown cause. So the zero of these shifts is unsure by about that much, and those from the blank were mostly more negative than the measured ones. This layer's mean shift is negative from the blank and positive from the stack with no layer, so the calculation doesn't show which way it moves a threshold.", "threshold_shift_of_all_cells_V": {"mean": -0.133, "standard_error": 0.073, "cells": 127, "mean_from_the_stack_with_no_layer": 0.135}, "r2SCAN": {"vacuum_step_hafnia_less_silica_eV": -1.06, "slab_gap_eV": 3.144, "highest_filled_state_shares": {"O": 0.94, "Si": 0.0, "Hf": 0.04, "Ti": 0.01, "Pm": 0.01}, "lowest_empty_state_shares": {"O": 0.19, "Si": 0.01, "Hf": 0.01, "Ti": 0.79, "Pm": 0.01}, "threshold_shift_V": 0.062, "largest_force_left_eV_per_angstrom": 0.095, "dopants": {"Pm": {"effective_coordination_number": 5.51, "oxygen_bond_angstrom": 2.393, "share_of_its_oxygens_on_Si": 0.67, "share_of_its_oxygens_on_Hf": 0.33}, "Ti": {"effective_coordination_number": 4.1, "oxygen_bond_angstrom": 1.839, "share_of_its_oxygens_on_Si": 0.23, "share_of_its_oxygens_on_Hf": 0.64}}, "Si_O_Si_bridges": 43, "oxygens_on_one_Si": 10, "O_O_bonds": 0}, "structure_from_the_learned_potentials": {"cell_angstrom": [10.5, 10.5, 29.0], "elements": "O O Si Si Si Si O Si O O O Si O O O O O O O O Si Si Si Si O O O O O O O Si O O O O O O Si O Si O O O Si Si Si Si O O Si Si Si O O O Si O O O O O O Si Si Si O O O O O O Hf O O O Hf O Hf O O Hf Hf O Hf O O O O Hf O Hf Hf O O O O O O O O O O O O O O O O Hf O O Hf Hf O Hf O O O O Hf Hf Hf O Hf Hf Hf Hf O O O O O O Hf O O O O Hf Hf O O Hf O O Ti Pm O Pm O O Ti O O O Ti O O O O Ti O O O Ti Ti", "tags": "01000011111001110101001001000010001001101101101111101111101100010011000011211122222122212221112211222121211111121222211212121221121122211211212111111111111111111111111", "positions_angstrom": [[1.488, 1.186, 6.89], [3.482, 1.264, 10.078], [5.208, 3.607, 6.234], [2.001, 6.512, 8.455], [0.108, 1.765, 7.584], [2.524, 10.424, 6.664], [8.55, 2.373, 11.008], [7.724, 1.592, 12.236], [3.0, 0.206, 12.563], [1.386, 10.198, 10.419], [6.426, 0.832, 11.597], [10.142, 4.735, 7.884], [2.964, 9.984, 8.183], [2.156, 7.124, 9.911], [4.859, 9.638, 10.122], [8.532, 0.536, 13.195], [0.076, 7.246, 5.09], [9.47, 7.902, 10.111], [6.92, 10.474, 6.102], [5.398, 9.047, 12.598], [5.449, 0.636, 6.436], [6.545, 5.991, 6.376], [4.685, 5.569, 11.695], [3.738, 6.014, 6.099], [5.057, 3.62, 7.85], [8.208, 4.861, 11.675], [7.717, 6.801, 5.62], [5.443, 2.107, 5.757], [2.614, 6.814, 5.266], [1.752, 9.341, 5.732], [3.367, 6.45, 12.073], [5.653, 4.68, 8.914], [9.348, 0.839, 7.075], [1.266, 7.563, 7.459], [7.289, 8.985, 10.823], [9.539, 5.99, 7.064], [3.376, 6.123, 7.684], [6.759, 3.817, 9.734], [8.236, 3.877, 10.367], [9.103, 8.836, 6.205], [5.961, 9.804, 11.293], [0.168, 1.779, 9.157], [10.342, 3.314, 7.104], [9.184, 9.791, 16.158], [8.032, 4.297, 13.225], [9.23, 7.217, 6.02], [2.382, 0.782, 11.192], [6.056, 7.659, 13.167], [4.66, 5.201, 10.098], [9.228, 4.376, 9.202], [0.17, 0.815, 10.429], [4.172, 0.146, 9.062], [1.95, 6.83, 11.464], [9.679, 4.071, 13.546], [7.368, 5.238, 14.28], [1.513, 8.146, 12.302], [0.256, 5.308, 13.292], [7.96, 9.428, 8.3], [1.04, 1.734, 11.53], [9.304, 10.454, 10.474], [6.523, 4.466, 5.808], [3.907, 4.44, 5.671], [3.986, 0.092, 5.917], [8.54, 9.133, 9.769], [1.427, 7.761, 5.842], [8.323, 10.082, 6.873], [0.438, 9.944, 13.918], [5.95, 6.534, 11.976], [5.176, 6.732, 5.909], [1.083, 5.178, 8.495], [6.45, 5.825, 8.026], [5.37, 0.556, 8.056], [7.367, 1.497, 19.82], [5.704, 8.098, 19.487], [7.502, 4.218, 22.087], [2.275, 8.171, 20.139], [5.768, 9.661, 18.017], [9.215, 5.653, 20.158], [7.502, 7.999, 23.466], [0.507, 6.753, 21.885], [4.002, 4.224, 22.097], [5.753, 5.335, 22.37], [4.0, 8.002, 23.472], [8.019, 8.071, 17.905], [5.752, 0.091, 22.379], [0.502, 4.223, 22.096], [9.252, 1.453, 23.859], [5.628, 2.756, 19.935], [2.251, 1.458, 23.866], [4.002, 2.754, 23.49], [5.752, 1.455, 23.857], [0.505, 7.001, 19.775], [7.518, 7.079, 19.666], [5.708, 0.277, 20.196], [2.252, 9.15, 23.903], [2.252, 3.903, 23.91], [1.574, 3.662, 16.657], [10.148, 1.91, 15.441], [9.248, 3.899, 23.908], [0.505, 9.477, 22.087], [3.994, 1.505, 21.903], [5.59, 0.729, 16.65], [2.25, 6.708, 23.85], [3.813, 2.705, 14.923], [7.5, 1.501, 21.901], [7.847, 3.163, 18.862], [2.351, 2.782, 19.935], [5.786, 5.651, 20.237], [3.319, 7.89, 17.905], [5.844, 4.254, 18.611], [7.556, 0.122, 18.362], [3.99, 6.753, 21.886], [9.38, 9.536, 18.326], [0.504, 8.001, 23.471], [5.754, 9.146, 23.898], [2.252, 0.096, 22.384], [7.502, 9.473, 22.08], [3.592, 5.52, 15.544], [5.698, 8.239, 16.644], [4.0, 9.478, 22.087], [3.987, 7.44, 15.981], [0.502, 2.754, 23.491], [3.978, 1.49, 19.726], [9.253, 6.703, 23.838], [0.65, 1.522, 19.81], [9.252, 5.334, 22.37], [2.252, 5.34, 22.375], [3.988, 6.884, 19.705], [6.039, 3.64, 16.699], [5.755, 3.9, 23.909], [2.86, 8.721, 14.969], [2.273, 0.255, 20.283], [5.75, 6.706, 23.837], [0.504, 1.505, 21.904], [7.502, 2.752, 23.487], [2.252, 5.602, 20.226], [9.29, 0.597, 20.172], [9.251, 9.144, 23.896], [7.397, 5.632, 18.16], [9.267, 4.534, 18.389], [9.254, 0.09, 22.38], [10.114, 6.612, 13.949], [7.5, 6.747, 21.883], [2.186, 4.238, 18.534], [9.281, 8.245, 20.011], [0.8, 5.711, 11.797], [3.403, 4.296, 14.284], [9.472, 8.262, 12.417], [9.445, 4.616, 16.36], [7.72, 6.846, 15.809], [4.466, 4.351, 12.743], [0.102, 3.135, 18.854], [9.571, 0.355, 14.813], [0.723, 0.222, 18.296], [5.266, 7.145, 14.437], [7.307, 2.836, 13.192], [2.187, 9.351, 18.725], [0.592, 5.61, 18.318], [7.57, 7.988, 13.639], [3.919, 2.709, 17.98], [4.024, 5.306, 18.374], [0.226, 3.642, 15.54], [3.83, 10.372, 18.391], [0.619, 8.32, 18.193], [1.466, 4.516, 14.089], [2.111, 9.404, 13.524], [4.871, 2.326, 16.419]]}, "structure_after_r2SCAN": {"cell_angstrom": [10.5, 10.5, 29.0], "elements": "O O Si Si Si Si O Si O O O Si O O O O O O O O Si Si Si Si O O O O O O O Si O O O O O O Si O Si O O O Si Si Si Si O O Si Si Si O O O Si O O O O O O Si Si Si O O O O O O Hf O O O Hf O Hf O O Hf Hf O Hf O O O O Hf O Hf Hf O O O O O O O O O O O O O O O O Hf O O Hf Hf O Hf O O O O Hf Hf Hf O Hf Hf Hf Hf O O O O O O Hf O O O O Hf Hf O O Hf O O Ti Pm O Pm O O Ti O O O Ti O O O O Ti O O O Ti Ti", "tags": "01000011111001110101001001000010001001101101101111101111101100010011000011211122222122212221112211222121211111121222211212121221121122211211212111111111111111111111111", "positions_angstrom": [[1.488, 1.186, 6.89], [3.483, 1.286, 10.052], [5.208, 3.607, 6.234], [2.001, 6.512, 8.455], [0.108, 1.765, 7.584], [2.524, 10.424, 6.664], [8.565, 2.33, 10.962], [7.818, 1.542, 12.231], [3.067, 0.208, 12.534], [1.421, 10.193, 10.409], [6.471, 0.82, 11.655], [10.142, 4.735, 7.884], [2.964, 9.984, 8.183], [2.244, 7.144, 9.885], [4.867, 9.668, 10.148], [8.685, 0.448, 13.103], [0.076, 7.246, 5.09], [9.505, 7.901, 10.138], [6.92, 10.474, 6.102], [5.476, 9.004, 12.597], [5.449, 0.636, 6.436], [6.545, 5.991, 6.376], [4.774, 5.577, 11.667], [3.738, 6.014, 6.099], [5.057, 3.62, 7.85], [8.246, 4.792, 11.68], [7.717, 6.801, 5.62], [5.443, 2.107, 5.757], [2.614, 6.814, 5.266], [1.752, 9.341, 5.732], [3.476, 6.477, 12.071], [5.653, 4.68, 8.914], [9.348, 0.839, 7.075], [1.266, 7.563, 7.459], [7.314, 8.995, 10.806], [9.539, 5.99, 7.064], [3.376, 6.123, 7.684], [6.755, 3.817, 9.742], [8.241, 3.846, 10.356], [9.103, 8.836, 6.205], [5.996, 9.807, 11.3], [0.191, 1.776, 9.154], [10.342, 3.314, 7.104], [9.346, 9.77, 16.083], [8.177, 4.247, 13.239], [9.23, 7.217, 6.02], [2.408, 0.786, 11.184], [6.22, 7.63, 13.09], [4.658, 5.216, 10.076], [9.222, 4.364, 9.19], [0.202, 0.807, 10.418], [4.172, 0.146, 9.062], [2.057, 6.821, 11.432], [9.842, 4.068, 13.469], [7.533, 5.18, 14.306], [1.594, 8.141, 12.244], [0.382, 5.327, 13.21], [7.96, 9.428, 8.3], [1.059, 1.722, 11.529], [9.347, 10.432, 10.458], [6.523, 4.466, 5.808], [3.907, 4.44, 5.671], [3.986, 0.092, 5.917], [8.564, 9.116, 9.765], [1.427, 7.761, 5.842], [8.323, 10.082, 6.873], [0.554, 9.863, 13.849], [6.063, 6.524, 11.893], [5.176, 6.732, 5.909], [1.083, 5.178, 8.495], [6.45, 5.825, 8.026], [5.37, 0.556, 8.056], [7.563, 1.406, 19.695], [5.912, 7.983, 19.374], [7.705, 4.119, 21.958], [2.48, 8.063, 20.037], [5.954, 9.574, 17.932], [9.408, 5.547, 20.017], [7.706, 7.9, 23.337], [0.71, 6.653, 21.755], [4.206, 4.125, 21.967], [5.956, 5.236, 22.241], [4.204, 7.903, 23.342], [8.269, 7.949, 17.776], [5.956, -0.008, 22.249], [0.706, 4.124, 21.967], [9.455, 1.354, 23.729], [5.816, 2.642, 19.768], [2.455, 1.359, 23.737], [4.205, 2.655, 23.361], [5.956, 1.356, 23.727], [0.703, 6.896, 19.655], [7.72, 6.96, 19.532], [5.905, 0.175, 20.061], [2.456, 9.051, 23.774], [2.456, 3.804, 23.78], [1.827, 3.618, 16.499], [10.378, 1.86, 15.315], [9.452, 3.799, 23.779], [0.708, 9.378, 21.957], [4.198, 1.406, 21.774], [5.715, 0.551, 16.49], [2.454, 6.609, 23.72], [3.94, 2.613, 14.798], [7.704, 1.401, 21.772], [8.059, 3.078, 18.758], [2.54, 2.681, 19.827], [6.008, 5.534, 20.103], [3.514, 7.758, 17.807], [6.071, 4.139, 18.45], [7.74, 0.027, 18.239], [4.194, 6.654, 21.756], [9.577, 9.446, 18.246], [0.708, 7.901, 23.342], [5.958, 9.047, 23.769], [2.456, -0.003, 22.254], [7.706, 9.374, 21.95], [3.799, 5.452, 15.482], [5.899, 8.095, 16.6], [4.204, 9.378, 21.957], [4.163, 7.368, 15.889], [0.705, 2.654, 23.361], [4.162, 1.388, 19.598], [9.457, 6.604, 23.709], [0.842, 1.433, 19.678], [9.456, 5.235, 22.241], [2.455, 5.241, 22.246], [4.2, 6.758, 19.582], [6.21, 3.425, 16.58], [5.959, 3.801, 23.78], [3.045, 8.68, 14.903], [2.459, 0.154, 20.16], [5.954, 6.607, 23.707], [0.707, 1.406, 21.774], [7.706, 2.652, 23.357], [2.458, 5.498, 20.096], [9.487, 0.494, 20.035], [9.454, 9.044, 23.767], [7.584, 5.532, 17.979], [9.467, 4.445, 18.242], [9.457, -0.009, 22.25], [10.237, 6.656, 13.802], [7.704, 6.648, 21.753], [2.381, 4.126, 18.413], [9.468, 8.15, 19.913], [0.947, 5.66, 11.707], [3.549, 4.237, 14.227], [9.622, 8.368, 12.385], [9.683, 4.553, 16.237], [7.791, 6.89, 15.694], [4.605, 4.341, 12.692], [0.307, 3.032, 18.688], [9.723, 0.328, 14.743], [0.928, 0.128, 18.175], [5.503, 7.083, 14.395], [7.501, 2.758, 13.256], [2.378, 9.247, 18.635], [0.8, 5.514, 18.202], [7.738, 7.968, 13.541], [4.047, 2.538, 17.836], [4.237, 5.169, 18.26], [0.45, 3.603, 15.417], [4.018, 10.246, 18.298], [0.812, 8.225, 18.099], [1.619, 4.575, 14.016], [2.246, 9.355, 13.481], [4.996, 2.162, 16.283]]}, "notes_on_the_results": {"known_limit": "Where our DFT code holds a lanthanide's 4f shell in the core, it uses pslibrary's PAW files with an added f projector. That projector was set by agreement with VASP, so a repeat in VASP isn't wholly independent. "}, "run_times": ["melt and quench of 2 cells with the learned potential PET-MAD, 64 runs (167 atoms): 2,032 to 8,424 s each on 4 vCPUs (AMD EPYC, Intel Xeon).", "r²SCAN relaxation in our DFT code, 128 runs (167 atoms): 123 to 1,285 s each on 16 vCPUs (AMD EPYC, Intel Xeon).", "HSE06 single point in our DFT code, 4 runs (167 atoms): 502 to 1,219 s each on 16 vCPUs (AMD EPYC, Intel Xeon)."]}